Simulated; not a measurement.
{"subject": "Diffusion of one N adatom on bare GaAs(110)", "series": ["Adatoms on bare GaAs(110), in which the adatom changes", "N adatoms on bare faces of compounds and semiconductors, in which the substrate changes"], "substrate": "The cell has Ga₃₀As₃₀ and one adatom, in 11.98 × 11.30 Å at 90°, and is 24.0 Å high. The slab was cut from the bulk crystal, with 5 atomic layers and a bare, relaxed back. The lowest 2 are held. Its lattice constants are r²SCAN+rVV10's. The clean slab was relaxed in each semilocal method, also from one random shake, which found nothing lower by over 0.02 eV.", "method": {"r²SCAN+rVV10": "Plane-wave PAW in the DFT code, with a cutoff of 510 eV (the middle of a smooth one), 2 × 2 k-points shifted off Γ, Gaussian smearing of 0.01 eV extrapolated to zero, and a dipole correction. Spin is collinear, with a free moment. Each site and saddle is converged to 0.03 eV/Å on DFT's own forces, and each saddle's DFT curvature along its path is negative or nearly zero, unless a doubt says otherwise. Forces had an SCF tolerance of 1e-6 eV an atom, which is looser than the default. Each energy had the default, and the program's search for lower electronic states.", "rev-vdW-DF2": "Converged in the same way in the same cell, with a cutoff of 510 eV. r²SCAN+rVV10's points didn't give its barriers, so it had a search of its own, from those paths.", "PBEsol": "Converged in the same way in the same cell, with a cutoff of 510 eV. Its points began at r²SCAN+rVV10's, and it had no search of its own for other sites or paths.", "HSE06+D3(BJ)": "Single points on r²SCAN+rVV10's structures, at 510 eV, with the search for lower electronic states. D3 has its published weights, under which its coefficients can jump along a path, so the barriers are HSE06's without it. Only each route's highest saddle was repeated.", "search": "The learned potential PET-MAD-S v1.6.0, corrected to this case's 89 r²SCAN+rVV10 points, proposed the structures. From 16 unlike places it found 7 sites and traced 13 paths between sites. Exchange with the surface's atoms isn't covered. Every energy here is DFT's, but which sites a saddle joins, and the stability of each point in other directions, rest on that corrected potential. One more round let routes stop at minima beneath the surface that lie above the lowest site, and gave no clearly lower route on the corrected potential.", "left_out": "The energies have no zero-point or thermal part, and no spin–orbit coupling. The cell is neutral, and the surface has no defects but those named."}, "known_errors": ["Against 87 measured barriers on flat faces, mostly of metals, r²SCAN+rVV10's median error is 26% (0.08 eV), more often too high than too low, which misses our mark of 20%. Between cases that share an adatom or a substrate and differ by over 0.1 eV, it has the right order in 169 of 186 pairs, with a mean error of 47% of the mean difference. The measurements have errors too, and those of different laboratories sometimes differ severalfold. Only 9 of them aren't on metals (Ge(001), Si(001), TiO2(110), graphene), and there the median error is 31% (0.09 eV), or 26% in PBEsol.", "Against 26 measured adsorption energies of metal atoms, nearly all on metals, r²SCAN+rVV10's median error is 26% (0.53 eV; always guessing the measured median gives 15%), and it binds too strongly in 21. That misses our mark of 10%.", "A harder search from other starts, begun on another potential, was made for 19 random cases of this sort (4 slower ones, on the less symmetric faces above all, had not ended, and may do worse). It changed 1 of 18 barriers by over 0.03 eV (+0.12 eV), and 3 more had a value in only one of the searches. Rearranged structures are only met by chance, and it met one over 0.1 eV below the usual search's lowest in 4 of those cases. In one its lowest site was 0.1 eV (3%) lower.", "Thicker or wider slabs of this sort weren't tried with an adatom."], "meanings": "An adsorption energy is from the clean slab and the free atom, and is negative where the atom binds. A barrier for hopping is the highest saddle on the lowest route that was found from the adatom's lowest site to a copy of it, less that site's energy. A structure counts as rearranged, and not as a site, if an atom of the slab has left its place, or if the adatom lies over 2 Å below where it would touch the slab from above (by covalent radii).", "doubts": ["Some of these results are doubtful; see the notes after them."], "energies_eV": {"adsorption energy": {"r²SCAN+rVV10": -2.642, "rev-vdW-DF2": -3.014, "PBEsol": -3.308, "HSE06+D3(BJ)": -2.576}, "adsorption energy in the rearranged structure": {"r²SCAN+rVV10": -3.244}}, "not_found": ["The barrier for hopping in the easiest direction isn't given, as the searches disagree on the route. r²SCAN+rVV10's has its top at 1.33 eV, and at 0.93 in rev-vdW-DF2, whose own search found another at 0.78. Which of them is right wasn't settled.", "rev-vdW-DF2 has no barrier for hopping in any other direction, as the paths that were tried lead down into a rearranged structure.", "Nor is the barrier for hopping in any other direction."], "agreement_between_methods": ["The adsorption energy spans 0.732 eV among these 4 methods, or 25% of their mean size.", "They agree on the sign of each energy that more than one of them gives."], "sites_and_saddles_in_r²SCAN+rVV10": {"lowest site": {"nearest_neighbours_A": "1 As at 1.80, 1 Ga at 1.84", "height_over_the_clean_slab's_outermost_atom_A": 0.48, "most_displaced_atom_of_the_slab": "Ga, by 0.42 Å", "adatom's_Bader_charge_e": -1.15, "adatom's_Hirshfeld_moment_muB": 0.58, "cell's_moment_muB": 1.0, "highest_filled_and_lowest_empty_level_at_the_sampled_k_points_from_the_vacuum_eV": {"r²SCAN+rVV10": [-5.53, -4.32], "HSE06+D3(BJ)": [-5.75, -4.02]}, "atoms_around_the_adatom_A": "N 0.00 0.00 0.00; As 1.00 1.45 -0.37; Ga -1.56 -0.04 -0.97; Ga 2.96 0.25 -1.13; As -1.35 -1.62 -2.77; As -3.31 1.48 -0.47; Ga 0.68 2.57 -2.59; Ga 0.67 -3.00 -2.59; As 2.69 -1.57 -2.69"}, "saddle of the hop in the easiest direction, whose barrier isn't given": {"energy_over_the_lowest_site_eV": 1.334, "nearest_neighbours_A": "1 Ga at 1.83, 1 As at 1.89, 1 As at 2.14", "height_over_the_clean_slab's_outermost_atom_A": 0.37, "most_displaced_atom_of_the_slab": "Ga, by 1.10 Å, with its neighbours 1 N at 1.83, 1 As at 2.39, 1 As at 2.62 Å", "adatom's_Bader_charge_e": -1.27, "adatom's_Hirshfeld_moment_muB": 0.09, "cell's_moment_muB": 1.0, "highest_filled_and_lowest_empty_level_at_the_sampled_k_points_from_the_vacuum_eV": {"r²SCAN+rVV10": [-5.01, -4.46], "HSE06+D3(BJ)": [-5.05, -4.24]}, "adatom's_rough_share_of_the_motion_along_the_path": 0.3, "atoms_around_the_adatom_A": "N 0.00 0.00 0.00; Ga -0.74 -1.51 -0.72; As 1.68 0.84 -0.22; As -1.98 0.75 -0.25; Ga 1.82 1.78 -2.52; Ga -2.17 1.76 -2.52; As -0.21 -2.60 -2.77; Ga 3.66 -0.51 -0.98; As -0.19 3.20 -2.63"}, "saddle of the hop in another direction, whose barrier isn't given": {"energy_over_the_lowest_site_eV": 2.037, "nearest_neighbours_A": "1 Ga at 1.96", "height_over_the_clean_slab's_outermost_atom_A": 0.23, "most_displaced_atom_of_the_slab": "Ga, by 0.67 Å", "adatom's_Bader_charge_e": -0.72, "adatom's_Hirshfeld_moment_muB": 0.91, "cell's_moment_muB": 1.0, "highest_filled_and_lowest_empty_level_at_the_sampled_k_points_from_the_vacuum_eV": {"r²SCAN+rVV10": [-5.52, -4.62], "HSE06+D3(BJ)": [-5.66, -4.44]}, "adatom's_rough_share_of_the_motion_along_the_path": 0.77, "atoms_around_the_adatom_A": "N 0.00 0.00 0.00; Ga -1.50 1.11 -0.61; As 0.21 -2.42 -0.31; As 0.40 2.73 -0.20; Ga 0.32 -1.49 -2.59; Ga 2.41 1.60 -0.85; As -1.68 -0.14 -2.66; As 2.36 -0.13 -2.53"}, "other site 1": {"energy_over_the_lowest_site_eV": 0.106, "nearest_neighbours_A": "2 Ga at 1.90, 1 As at 1.90", "height_over_the_clean_slab's_outermost_atom_A": 0.03, "most_displaced_atom_of_the_slab": "As, by 0.82 Å", "adatom's_Bader_charge_e": -1.47, "adatom's_Hirshfeld_moment_muB": 0.06, "cell's_moment_muB": 1.0, "highest_filled_and_lowest_empty_level_at_the_sampled_k_points_from_the_vacuum_eV": {"r²SCAN+rVV10": [-5.2, -4.4]}, "atoms_around_the_adatom_A": "N 0.00 0.00 0.00; Ga 1.77 -0.36 -0.58; Ga -1.77 -0.36 -0.58; As -0.01 1.89 0.15; Ga 0.00 2.47 -2.22; As -1.97 -2.01 -2.32; As 1.98 -2.00 -2.32; As -3.80 1.02 -0.01; As 3.81 1.02 -0.01; Ga 0.00 -3.44 -2.24"}, "rearranged structure": {"energy_over_the_lowest_site_eV": -0.603, "place": "beneath the surface", "nearest_neighbours_A": "1 As at 1.84, 1 Ga at 1.89, 1 Ga at 1.92", "height_over_the_clean_slab's_outermost_atom_A": -0.83, "most_displaced_atom_of_the_slab": "As, by 1.14 Å, with its neighbours 1 N at 1.84, 1 Ga at 2.44, 1 Ga at 2.63 Å", "adatom's_Bader_charge_e": -1.47, "adatom's_Hirshfeld_moment_muB": 0.22, "cell's_moment_muB": 1.0, "highest_filled_and_lowest_empty_level_at_the_sampled_k_points_from_the_vacuum_eV": {"r²SCAN+rVV10": [-5.18, -4.2]}, "atoms_around_the_adatom_A": "N 0.00 0.00 0.00; As 0.59 -0.83 1.54; Ga 0.44 1.22 -1.38; Ga -1.59 -1.06 0.09; Ga 2.71 -1.36 0.44; As -1.52 2.70 -1.41; As 0.48 -0.11 -3.44; As -1.51 -2.95 -1.42; As -3.52 0.12 0.87; As 2.46 2.63 -1.35; Ga -3.52 1.29 -1.32; Ga -1.52 -1.53 -3.41; As 2.50 -2.93 -1.40"}}, "in_the_other_searches": {"rev-vdW-DF2": {"lowest site": {"nearest_neighbours_A": "1 As at 1.91, 2 Ga at 1.92", "size_of_the_adatom's_moment_muB": 0.05}, "saddle of the easiest hop": {"nearest_neighbours_A": "1 Ga at 1.82, 1 As at 1.88", "size_of_the_adatom's_moment_muB": 0.11}}}, "clean_surface": {"band_edges_on_a_Γ_centred_2x2_mesh_from_the_vacuum_eV": {"r²SCAN+rVV10": [-5.17, -4.16], "HSE06+D3(BJ)": [-5.33, -4.0]}, "the_same_at_the_k_points_of_the_adatom's_runs,_which_can_miss_the_edges": {"r²SCAN+rVV10": [-5.54, -3.85], "HSE06+D3(BJ)": [-5.7, -3.67]}}, "free_atom": {"moment_muB": {"r²SCAN+rVV10": 3.0, "rev-vdW-DF2": 3.0, "PBEsol": 3.0, "HSE06+D3(BJ)": 3.0}}, "notes_on_the_results": {"doubts": ["The search met a structure in which the atom has gone beneath the surface, or displaced or reacted with its atoms, and which is 0.60 eV lower in r²SCAN+rVV10 and 0.57 eV lower in rev-vdW-DF2. So any barriers are those of a metastable adatom, and the barrier to that structure, which wasn't calculated, may be lower.", "In r²SCAN+rVV10 and rev-vdW-DF2 a path between sites that is lower than the hop leads down into a rearranged structure, on the corrected potential. It wasn't counted as a hop, so the atom may well sink or react before it hops, and no rates are given."]}, "run_times": ["r²SCAN+rVV10 relaxation of a clean slab (60 atoms): 88 s on 16 vCPUs (AMD EPYC).", "search for sites and paths on the learned potential PET-MAD-S v1.6.0 (61 atoms): 932 s on 8 vCPUs (AMD EPYC).", "r²SCAN+rVV10 single points that steer the search in the DFT code, 19 runs (61 atoms): 13 to 22 s each on one H100.", "search for sites and paths on the learned potential PET-MAD-S v1.6.0, corrected to the DFT points so far, 2 runs (61 atoms): 744 to 984 s each on 16 vCPUs (AMD EPYC, Intel Xeon).", "r²SCAN+rVV10 points that settle a minimum, and its search for lower states, in the DFT code, 4 runs (61 atoms): 40 to 61 s each on one H100.", "r²SCAN+rVV10 points that settle a saddle, and its search for lower states, in the DFT code, 5 runs (61 atoms): 47 to 100 s each on one H100.", "search for sites and paths on the learned potential PET-MAD-S v1.6.0, corrected to the DFT points so far, 4 runs (61 atoms): 277 to 3,178 s each on 8 vCPUs (AMD EPYC, Intel Xeon).", "r²SCAN+rVV10 single point of a clean slab, with the search for lower states, in the DFT code (60 atoms): 128 s on 16 vCPUs (AMD EPYC).", "r²SCAN+rVV10 states of a free atom in the DFT code (1 atoms): 41 s on 8 vCPUs (AMD EPYC).", "r²SCAN+rVV10 single point of a clean slab, for its band edges, in the DFT code (60 atoms): 7 s on one H200.", "r²SCAN+rVV10 single points for the adatom's vibrations in the DFT code, 2 runs (61 atoms): 26 to 28 s each on one H100.", "rev-vdW-DF2 relaxation of a clean slab, 2 runs (60 atoms): 38 to 86 s each on 16 vCPUs (AMD EPYC, Intel Xeon).", "rev-vdW-DF2 single point of a clean slab, with the search for lower states, in the DFT code (60 atoms): 12 s on one H100.", "rev-vdW-DF2 states of a free atom in the DFT code (1 atoms): 34 s on 8 vCPUs (AMD EPYC).", "rev-vdW-DF2 points that settle a minimum, and its search for lower states, in the DFT code, 3 runs (61 atoms): 30 to 51 s each on one H100.", "rev-vdW-DF2 points that settle a saddle, and its search for lower states, in the DFT code, 4 runs (61 atoms): 41 to 84 s each on one H100.", "search for sites and paths on the learned potential PET-OMat-S v1.0.0, corrected to the DFT points so far, 2 runs (61 atoms): 1,282 to 1,475 s each on 8 vCPUs (AMD EPYC).", "rev-vdW-DF2 single points that steer the search in the DFT code, 7 runs (61 atoms): 14 to 28 s each on one H100.", "search for sites and paths on the learned potential PET-OMat-S v1.0.0, corrected to the DFT points so far (61 atoms): 449 s on 16 vCPUs (AMD EPYC).", "PBEsol relaxation of a clean slab, 2 runs (60 atoms): 19 to 67 s each on 16 vCPUs (AMD EPYC, Intel Xeon).", "PBEsol single point of a clean slab, with the search for lower states, in the DFT code (60 atoms): 12 s on one H100.", "PBEsol states of a free atom in the DFT code (1 atoms): 15 s on 8 vCPUs (AMD EPYC).", "PBEsol points that settle a minimum, and its search for lower states, in the DFT code, 3 runs (61 atoms): 28 to 60 s each on one H100.", "PBEsol points that settle a saddle, and its search for lower states, in the DFT code, 2 runs (61 atoms): 41 to 51 s each on one H100.", "HSE06+D3(BJ) single point of a clean slab, with the search for lower states, in the DFT code (60 atoms): 44 s on one H100.", "HSE06+D3(BJ) states of a free atom in the DFT code (1 atoms): 25 s on 8 vCPUs (AMD EPYC).", "HSE06+D3(BJ) single point of a clean slab, for its band edges, in the DFT code (60 atoms): 12 s on one H200.", "HSE06+D3(BJ) single points, with the search for lower states, in the DFT code (61 atoms): 136 s on one H100."]}